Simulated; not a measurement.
{"formula": "Mg3Sn2O7", "space_group": "Cmc2_1", "property": "band gap under pressure", "method": {"name": "r²SCAN, from cells of slightly less and more volume with the shape and atoms relaxed, at 0 K", "program": "dft", "known_error": "In our tests of r²SCAN on nine mostly stiff crystals without moments, the gap's dE/d ln V was on average 1.0 eV from the measured one and its dE/dP 7 meV per GPa, though a soft crystal's error per GPa can be many times that."}, "notes": ["The slopes leave out spin–orbit coupling, which can change them.", "The remaining notes are on the crystal's structure and ground state.", "The gap in r²SCAN is typically 20 to 30% too narrow, by our tests."], "caution": "Some of these results are doubtful; see the notes after them.", "structure": {"cell": {"a": 18.393, "b": 5.312, "c": 5.421}, "sites": [["Mg", "4a", 0, 0.2394, 0], ["Mg", "8b", 0.2002, 0.2651, 0.0958], ["Sn", "8b", 0.1054, 0.2523, 0.5374], ["O", "4a", 0, 0.1225, 0.625], ["O", "8b", 0.077, 0.411, 0.2026], ["O", "8b", 0.1371, 0.0691, 0.8491], ["O", "8b", 0.2075, 0.3806, 0.4626]], "relaxed_in": "r²SCAN", "starting_structure": "a calculated one from the Alexandria database"}, "values": {"gap_slope_with_pressure_meV_per_GPa": 45.2, "gap_slope_with_log_volume_eV": -7.26, "least_direct_gap_slope_with_log_volume_eV": null, "hydrostatic_bulk_modulus_GPa": 161}, "ground_state": {"method": "r²SCAN", "program": "dft", "energy_above_hull_meV_per_atom": 70, "band_gap_eV": 3.28, "band_gap_with_spin_orbit_eV": 3.28, "magnetic_order": "none"}, "notes_on_the_results": {"notes": ["With 2% less and more volume (steps of 0.02 in ln V), and the shape and atoms relaxed, the pressure changes by +3.33 and −3.09 GPa, which is a bulk modulus of 161 GPa. Each 1% of volume changes a by 0.34%, b by 0.41% and c by 0.25%.", "The r²SCAN gap changes by +141 meV when squeezed and by −149 meV when stretched, so dE/d ln V is −7.26 eV and dE/dP is 45.2 meV per GPa.", "The least direct gap changes by +124 meV when squeezed and by −163 meV when stretched. Those make no single slope. The squeezed side alone gives a dE/d ln V of −6.18 eV and the stretched side −8.16, and neither counts as a result.", "A small strain leads to a lower energy, so the structure may be unstable, and these results are for it with its symmetry kept."]}, "run_times": {"this_property": ["r²SCAN relaxation in a fixed cell, 6 runs (24 atoms, 189 k-points): from 22 s (1 step) to 54 s (5 steps) on 16 vCPUs, summing to 4.2 min.", "r²SCAN single point with band energies, 3 runs (24 atoms, 36 k-points, bands at 35 k-points): 9 to 13 s each on 16 vCPUs (AMD EPYC), summing to 34 s.", "Together these used 75 vCPU-minutes."]}}